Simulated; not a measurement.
{"formula": "BaCoZnGa2", "space_group": "P4/mmm", "property": "magnetic ground state among collinear orders", "method": {"name": "r²SCAN", "program": "dft", "known_error": "On metals of V to Ni other than oxides and halides in our tests, it told rightly whether a magnet has a net moment or is an antiferromagnet in 82 of 96, made strong magnets' net moments 14% too large on average, and gave moments to 13 of 22 that have no magnetic order. Its competing phases and elements may have used any of our builds. Put on one zero, their energies agreed within 0.13 meV per atom in nine of ten, but about one magnetic run in fifty ended in another state."}, "notes": ["The moments are spins alone, and a site's is that within a sphere whose radius is about 0.4 of its atom's shortest bond.", "The polarisation is averaged over about 0.1 eV.", "Moments that are too large can reverse the polarisation's sign, as they do in iron.", "r²SCAN puts the magnetic metals Cr, Fe and Co too low in energy beside many of their compounds, so one that has been made can seem unstable, most of all where that element is among its competing phases.", "In our tests r²SCAN made most magnetic metals' net moments too large, a few by over half. A weak moment can be several times too large, and even a large one may not be real."], "caution": "Some of these results are doubtful; see the notes after them.", "values": {"magnetic_order": "ferromagnetic", "kind_of_order_is_decided_in_this_method": true, "net_moment_μB_per_formula_unit": 0.86, "magnetisation_T": 0.097, "site_moments_μB": {"Ba": 0.08, "Co": 0.7}, "spin_polarisation_at_fermi_level_percent": 13, "list_of_orders": [{"order": "parallel spins", "energy_meV_per_magnetic_atom": 0}, {"order": "spins opposed in half of the Co–Co pairs at 4.80 Å", "energy_meV_per_magnetic_atom": 10.3}, {"order": "spins opposed in all of the Co–Co pairs at 4.80 Å (0.4 μB on Co)", "energy_meV_per_magnetic_atom": 25}, {"order": "no moments", "energy_meV_per_magnetic_atom": 31}]}, "structure": {"cell": {"a": 4.645, "c": 4.803}, "sites": [["Ba", "1a", 0, 0, 0], ["Co", "1d", 0.5, 0.5, 0.5], ["Zn", "1c", 0.5, 0.5, 0], ["Ga", "2e", 0, 0.5, 0.5]], "relaxed_in": "r²SCAN", "starting_structure": "a calculated one from the Alexandria database"}, "ground_state": {"method": "r²SCAN", "program": "dft", "energy_above_hull_meV_per_atom": 89}, "notes_on_the_results": {"notes": ["By their coarse meshes of k-points, the list's energies can be several meV off.", "This is the lowest state found from eight collinear starts. The list's distances and energies, per Co, are from rougher runs with fewer k-points, on the structure relaxed from parallel spins. With the full k-points, and relaxed only where that promised a gain, the best other state of short period (spins opposed in all of the pairs at 4.80 Å) lies 29 meV per Co higher. An order that turns over less often, as with two layers up and two down, or unevenly, as with one spin in four, lies closer to parallel spins, at +14.0 meV per Co with the full k-points, but isn't counted as the best other state."]}}